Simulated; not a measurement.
{"material": "amorphous Hf₇₃Y₂₇ oxide", "nominal_atomic_percent": {"Hf": 25.48, "O": 65.1, "Y": 9.42}, "how_its_cells_were_made": "The learned potential PET-MAD-S 1.6 cooled 6 melts of about 102 atoms (starting temperature 4400 to 4500 K) at 96 to 300 K/ps, with its pressure corrected to DFT's, to 45% of their starting temperature, and then to 300 K in a few ps. VASP, in r²SCAN+rVV10 without spin, then relaxed each glass's atoms and volume at 0 K. Springs kept the hot anions from pairing. So fast a quench leaves more disorder than a real glass has, and the composition may really crystallise or unmix.", "cell": "Number 1 of 6. One cell's values scatter about the glass's.", "atoms_in_the_cell": {"Hf": 26, "O": 67, "Y": 10}, "structure": {"method": "A learned potential's quench, last relaxed in r²SCAN+rVV10 by our DFT code.", "cubic_cell_side_angstrom": 10.931, "positions_angstrom": {"Hf": [[5.22, 0.49, 0.14], [3.93, 4.05, 0.83], [4.04, 3.16, 3.84], [10.86, 7.95, 10.54], [6.39, 2.43, 5.55], [5.38, 5.59, 6.53], [8.87, 4.8, 5.68], [8.53, 7.68, 4.63], [2.39, 10.87, 9.33], [2.44, 0.91, 1.92], [6.9, 3.06, 1.93], [10.38, 2.02, 6.32], [2.63, 5.14, 9.13], [8.88, 5.43, 0.92], [2.91, 0.67, 5.86], [10.15, 0.56, 1.1], [1.76, 7.84, 8.06], [9.97, 0.04, 9.06], [7.62, 10.66, 6.87], [10.41, 5.32, 8.47], [4.89, 8.57, 8.51], [10.86, 9.47, 6.19], [0.23, 8.7, 2.6], [3.1, 8.5, 5.04], [1.84, 4.19, 6.3], [8.85, 0.88, 3.87]], "O": [[6.13, 6.55, 8.15], [7.12, 6.27, 5.36], [3.93, 10.4, 1.85], [10.34, 8.57, 4.4], [1.56, 9.08, 9.79], [7.24, 4.16, 0.1], [9.81, 9.75, 10.87], [6.55, 10.51, 1.33], [2.75, 3.09, 2.17], [4.28, 10.01, 9.87], [9.3, 1.53, 10.41], [0.56, 1.96, 1.65], [6.17, 1.56, 9.68], [10.67, 8.54, 8.15], [8.64, 8.81, 6.27], [1.39, 8.02, 6.11], [5.16, 2.33, 1.03], [2.5, 4.38, 4.45], [4.22, 10.17, 5.12], [6.33, 8.26, 10.03], [6.23, 9.22, 7.26], [1.01, 10.41, 1.82], [3.14, 1.18, 10.88], [1.36, 5.86, 7.35], [10.57, 1.85, 4.21], [3.11, 9.33, 7.63], [8.31, 9.92, 8.68], [5.46, 4.36, 4.9], [4.26, 6.18, 0.88], [9.17, 6.8, 9.93], [8.54, 1.82, 2.07], [2.14, 4.42, 0.0], [9.2, 6.18, 7.13], [9.45, 10.32, 2.62], [0.68, 0.76, 10.2], [1.23, 7.71, 1.08], [10.85, 4.1, 5.46], [0.91, 6.42, 9.6], [7.3, 8.37, 3.25], [7.14, 0.22, 4.81], [5.95, 2.12, 3.55], [8.37, 2.78, 5.17], [1.09, 3.79, 8.59], [10.52, 4.53, 1.56], [2.96, 1.34, 3.84], [7.82, 4.67, 2.62], [3.21, 1.07, 7.9], [0.41, 0.16, 7.57], [9.55, 0.15, 5.69], [3.52, 7.0, 8.98], [7.13, 6.67, 1.15], [8.93, 1.27, 7.78], [6.27, 1.18, 7.08], [6.52, 3.8, 7.26], [9.52, 3.67, 7.47], [5.11, 4.36, 2.45], [9.71, 7.53, 1.48], [3.65, 4.47, 7.34], [4.15, 7.07, 6.04], [9.51, 5.99, 4.27], [4.29, 2.29, 5.77], [1.54, 10.3, 5.22], [4.6, 8.01, 3.36], [2.02, 8.21, 3.38], [4.48, 4.25, 9.78], [1.48, 2.21, 6.23], [9.6, 4.32, 10.04]], "Y": [[5.64, 10.06, 3.41], [3.31, 8.14, 1.53], [6.06, 6.24, 3.12], [4.78, 2.52, 8.2], [0.58, 3.63, 3.24], [8.04, 7.81, 8.19], [0.41, 3.13, 10.68], [5.92, 6.06, 10.35], [8.0, 2.85, 9.13], [7.8, 8.74, 0.91]]}}, "density": {"method": "The volume that VASP's r²SCAN+rVV10 gave after the learned potential's quench.", "known_error": "It was 4% from the measured density (root mean square) in 45 oxide glasses and dense films.", "g_per_cm3": 8.39}, "thermal_conductivity": {"method": "Calculated by the harmonic theory of Allen and Feldman, in r²SCAN+rVV10 without spin, by our plane-wave PAW DFT code. That relaxed the cell's atoms again at its volume, to 0.003 eV/Å, and found its force constants by perturbation theory, at 500 eV and Γ. They were interpolated to 4×4×4 wavevectors, with the long-ranged forces of the Born charges. A mode's diffusivity sums its couplings to the others by the heat flux, and we gave that sum's delta function a Gaussian's standard deviation of 1 meV, which is four spacings of the lower half of the modes. The modes have Bose–Einstein statistics, and the structure is frozen at every temperature. Anharmonicity, the long free paths of sound waves, any electrons' heat and a film's interfaces are left out.", "known_error": "It usually reads low, and it failed its check on films. For about 55 bulk oxide glasses at room temperature, it gave a median 0.8 of the measured value, and 0.65 to 1.1 for eight in ten. About a quarter of those were measured as diffusivities, which we multiplied by our own heat capacities. For 19 oxide and nitride films the median was 0.8 too, but that range was 0.5 to 1.6, and it predicted the changes between one laboratory's films no better than assuming none. In–Zn and In–Ga–Zn oxides read 0.45 to 0.75, and no oxide of Hf or Zr could be checked. Other temperatures are nearly unchecked, and the cold values can be much lower still, as Si₃N₄'s was at 100 K.", "at_300_k_w_per_m_k": 0.87, "along_x_y_and_z_at_300_k_w_per_m_k": [0.896, 0.83, 0.884], "by_temperature_w_per_m_k": {"100 K": 0.433, "150 K": 0.599, "200 K": 0.721, "250 K": 0.808, "300 K": 0.87, "400 K": 0.946, "500 K": 0.988, "600 K": 1.01}}, "dielectric_response": {"method": "Perturbation theory in r²SCAN+rVV10 by our DFT code, on a shifted 2×2×2 mesh, with the ions' part from the harmonic modes at Γ. One soft mode can dominate that part in a cell.", "known_error": "These weren't themselves checked against measurements. In 356 oxide cells both constants were a median 2% above those of a method in VASP, whose static constant erred by about 25% against measured oxides. That one was 1.6 to 1.8 times too high for five of nine films with much La or Zr, and only 0.4 to 0.6 of the four highest measured constants, those of Nb₂O₅, SrTa₂O₆, LaLuO₃ and a bismuth borate.", "electronic_dielectric_constant": 4.28, "static_dielectric_constant": 21.1, "mean_born_charges_e": {"Hf": 4.85, "O": -2.47, "Y": 3.9}}, "notes_on_the_results": {"remarks": ["1 of the 6 melts showed Bragg peaks at first, and ended amorphous only when cooled again, faster."]}, "run_times": ["r²SCAN+rVV10 relaxation, perturbation theory with a field and Allen–Feldman sums in our DFT code (103 atoms): 842 s on 16 vCPUs (AMD EPYC)."]}